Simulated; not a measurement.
{"title": "The residual resistivity of Cu (fcc) with Ta on sites of Cu, 12.0 for each 100 of all its sites", "composition, at.%": {"Cu": 88.0, "Ta": 12.0}, "the perfect crystal": "Cu (fcc), Fm-3m (225)", "series": ["The residual resistivity of Cu (fcc) with Ta on sites of Cu", "The residual resistivity of Cu (fcc) with defects, about 12 for each 100 of all the crystal's sites", "The residual resistivity of metals with Ta on sites of the host, about 12 for each 100 of all the crystal's sites"], "method": "The Kubo–Greenwood formula, summed by our own script on the levels and velocities of plane-wave PAW DFT in VASP 6.6.1, in r²SCAN, PBEsol and LDA, all on structures that PBEsol relaxed at 400 eV on 2×2×2 k-points. Each method has one self-consistent run on each cell, on 8 other inequivalent k-points, at 400 eV, with a Gaussian smearing of 0.1 eV and the PBE PAW datasets Cu and Ta. The runs have no spin, and no moments were tried. A periodic cell conducts perfectly by itself, so each one's conductivity, as a mean over directions, was summed with an added scattering rate η of 0.1 to 0.5 eV (a Lorentzian's half width), and fitted to 1/(ρ + aη) + cη. The result is the cells' mean ρ, and the extrapolation is our own. The atoms are at rest, so it leaves out phonons, as well as grain boundaries, surfaces, spin–orbit coupling and localisation beyond the cell.", "structures found by": "Three supercells of different shapes each had 208 Cu sites. In each, 25 random Cu atoms were replaced by Ta. Each cell was shaken and relaxed on the learned potential PET-MAD, and PBEsol then relaxed its atoms and its cell. The disorder is frozen in, and wasn't annealed. We didn't calculate whether the crystal would hold so much, or would hold it in this form, so a real film may instead have other defects, clusters or a second phase.", "our tests": "We compared about 680 of our results with about 3 defects for each 100 sites, in PBEsol, with the dilute limit by another method and program, which they needn't match exactly. In hosts with ample carriers, about 530 defects with no spin gave a median of 0.99 times that limit, with four fifths between 0.78 and 1.22 times, and all between 0.3 and 2.5. Another 70 weak scatterers, whose limit is under 5 µΩ·cm, gave 0.8 to 2.3 times, and 34 that were run with spin 0.2 to 1.9. In semimetals and other hosts with few carriers, 46 gave 0.1 to 3.3 times. That leaves out the cases that we call unresolved and ten whose guests lay in another place, and no larger amount was compared. The functionals share these errors, so their spread is no bound on them.", "lab check": "This method narrowly passed its lab check on crystals. r²SCAN (or PBEsol, for three with moments) was off by a factor of 1.32 on average, where our limit for passing is 1.35, against the measured residual resistivities of 21 crystals with 2 to 26% of vacancies or solutes. It gave 0.6 to 1.3 times the measured value, but 3.5 times for one nitride whose perfect crystal is unstable. It put in the right order all ten pairs that differ only in amount, and whose measured values differ by over 20%. None had interstitials or exchanged atoms, and none was of NiAl, TiN, Ru, Mo, Rh or Ir.", "results": {"r²SCAN": {"the residual resistivity, in µΩ·cm": 123, "the same from each cell alone, µΩ·cm": [126, 125, 118], "the same from η of 0.2 to 0.6 eV, µΩ·cm": 124, "the same for the perfect crystal, which should give zero, µΩ·cm": 0.0, "states at the Fermi level, per eV and atom": 0.43, "the perfect crystal's states there": 0.29}, "PBEsol": {"the residual resistivity, in µΩ·cm": 122, "the same from each cell alone, µΩ·cm": [125, 123, 117], "the same from η of 0.2 to 0.6 eV, µΩ·cm": 123, "the same for the perfect crystal, which should give zero, µΩ·cm": 0.0, "states at the Fermi level, per eV and atom": 0.45, "the perfect crystal's states there": 0.31}, "LDA": {"the residual resistivity, in µΩ·cm": 121, "the same from each cell alone, µΩ·cm": [125, 123, 116], "the same from η of 0.2 to 0.6 eV, µΩ·cm": 122, "the same for the perfect crystal, which should give zero, µΩ·cm": 0.0, "states at the Fermi level, per eV and atom": 0.45, "the perfect crystal's states there": 0.31}}, "the methods' range, as % of their mean": 2, "the resistivity over the number of defects for each 100 of all the sites, µΩ·cm": {"r²SCAN": 10, "PBEsol": 10, "LDA": 10}, "each element's rough share of the states at the Fermi level within the atoms' spheres, in r²SCAN, %": {"Cu": 62, "Ta": 38}, "the relaxed cells, in PBEsol": {"density, g/cm³": 10.6, "the perfect crystal's density, g/cm³": 9.37, "swelling over the perfect crystal with as many sites, % by volume (unsure by 0.5 points or more)": 8.2, "the largest principal strain of any cell against the perfect crystal, at equal volumes, % (unsure by up to 2 points)": 0.5, "rms move of the atoms from their sites, Å": 0.1, "shortest and typical distance from an atom of the first element to the nearest of the second, Å": {"Ta–Ta": [2.56, 2.7], "Ta–Cu": [2.54, 2.58], "Cu–Cu": [2.43, 2.49]}}, "the first cell": {"vectors, Å": [[3.636, -9.154, 9.171], [3.654, -7.296, -10.985], [12.748, 5.482, -0.02]], "atoms, Å": [["Cu", 16.33, -3.67, -9.17], ["Cu", 16.31, -5.56, -7.33], ["Cu", 16.33, -7.33, -5.49], ["Cu", 14.45, -10.89, -3.6], ["Cu", 16.35, -9.02, -3.67], ["Cu", 18.22, -7.27, -3.67], ["Cu", 16.4, -10.92, -2.01], ["Cu", 10.88, -5.56, -9.11], ["Cu", 12.82, -3.75, -9.14], ["Cu", 14.52, -1.82, -9.18], ["Cu", 9.1, -9.18, -7.33], ["Cu", 10.93, -7.34, -7.31], ["Cu", 12.8, -5.53, -7.27], ["Cu", 14.59, -3.69, -7.34], ["Cu", 9.13, -10.96, -5.51], ["Cu", 10.93, -9.13, -5.54], ["Cu", 12.72, -7.35, -5.52], ["Cu", 14.54, -5.54, -5.48], ["Cu", 16.24, -3.72, -5.44], ["Cu", 9.18, -12.74, -3.65], ["Cu", 10.93, -10.91, -3.7], ["Cu", 12.68, -9.1, -3.68], ["Cu", 14.49, -7.33, -3.71], ["Cu", 16.31, -5.54, -3.64], ["Cu", 9.05, -14.62, -1.84], ["Cu", 10.98, -12.74, -1.86], ["Cu", 12.68, -10.86, -1.83], ["Cu", 14.57, -9.03, -1.89], ["Cu", 16.4, -7.28, -1.8], ["Cu", 16.47, -9.04, -0.02], ["Cu", 18.28, -7.24, 0.01], ["Cu", 5.41, -7.29, -9.15], ["Cu", 9.03, -3.64, -9.15], ["Cu", 7.38, -7.35, -7.28], ["Cu", 9.15, -5.52, -7.26], ["Cu", 12.88, -1.81, -7.29], ["Cu", 14.56, 0.05, -7.41], ["Cu", 7.43, -9.16, -5.41], ["Cu", 9.16, -7.33, -5.52], ["Cu", 10.96, -5.54, -5.49], ["Cu", 12.85, -3.67, -5.51], ["Cu", 14.6, -1.81, -5.49], ["Cu", 7.38, -10.99, -3.66], ["Cu", 9.21, -9.11, -3.68], ["Cu", 10.93, -7.32, -3.67], ["Cu", 12.7, -5.52, -3.71], ["Cu", 14.49, -3.68, -3.65], ["Cu", 7.3, -12.68, -1.87], ["Cu", 9.2, -10.91, -1.86], ["Cu", 10.9, -9.12, -1.8], ["Cu", 12.68, -7.39, -1.81], ["Cu", 16.35, -3.71, -1.84], ["Cu", 7.31, -14.61, 0.06], ["Cu", 10.98, -10.91, 0.03], ["Cu", 12.71, -9.07, 0.05], ["Cu", 14.55, -7.35, 0.01], ["Cu", 16.39, -5.45, 0.0], ["Cu", 12.72, -10.95, 1.86], ["Cu", 14.67, -9.1, 1.85], ["Cu", 16.38, -7.25, 1.74], ["Cu", 3.54, -7.29, -7.35], ["Cu", 5.44, -5.49, -7.23], ["Cu", 7.33, -3.6, -7.25], ["Cu", 7.36, -5.46, -5.56], ["Cu", 9.14, -3.65, -5.45], ["Cu", 11.01, -1.81, -5.53], ["Cu", 12.8, -0.02, -5.55], ["Cu", 5.4, -9.19, -3.56], ["Cu", 7.43, -7.28, -3.66], ["Cu", 9.17, -5.51, -3.73], ["Cu", 11.02, -3.67, -3.76], ["Cu", 12.78, -1.84, -3.72], ["Cu", 14.55, -0.01, -3.66], ["Cu", 5.43, -10.99, -1.82], ["Cu", 9.2, -7.27, -1.79], ["Cu", 11.0, -5.54, -1.83], ["Cu", 12.65, -3.66, -1.83], ["Cu", 14.45, -1.89, -1.83], ["Cu", 7.27, -10.91, 0.02], ["Cu", 9.14, -9.13, 0.03], ["Cu", 10.91, -7.29, 0.07], ["Cu", 12.69, -5.52, 0.07], ["Cu", 14.47, -3.67, 0.04], ["Cu", 7.28, -12.75, 1.85], ["Cu", 9.11, -10.93, 1.86], ["Cu", 10.9, -9.15, 1.83], ["Cu", 12.79, -7.28, 1.8], ["Cu", 14.58, -5.47, 1.78], ["Cu", 16.37, -3.67, 1.85], ["Cu", 14.7, -7.27, 3.62], ["Cu", 16.36, -5.43, 3.63], ["Cu", 3.54, -5.47, -5.54], ["Cu", 5.42, -3.61, -5.55], ["Cu", 7.26, -1.81, -5.47], ["Cu", 3.51, -7.37, -3.57], ["Cu", 7.31, -3.68, -3.77], ["Cu", 9.23, -1.84, -3.78], ["Cu", 11.09, 0.04, -3.75], ["Cu", 12.79, 1.85, -3.65], ["Cu", 5.44, -7.31, -1.83], ["Cu", 7.33, -5.59, -1.78], ["Cu", 11.06, -1.8, -1.88], ["Cu", 12.8, -0.01, -1.84], ["Cu", 5.45, -9.13, -0.01], ["Cu", 7.3, -7.31, 0.05], ["Cu", 9.14, -5.51, 0.07], ["Cu", 11.0, -3.71, 0.08], ["Cu", 12.73, -1.84, 0.04], ["Cu", 14.5, -0.02, 0.01], ["Cu", 5.46, -10.9, 1.8], ["Cu", 7.3, -9.13, 1.78], ["Cu", 9.08, -7.32, 1.84], ["Cu", 10.92, -5.48, 1.89], ["Cu", 12.76, -3.65, 1.88], ["Cu", 14.52, -1.84, 1.87], ["Cu", 7.26, -10.92, 3.61], ["Cu", 9.07, -9.14, 3.61], ["Cu", 10.9, -7.3, 3.53], ["Cu", 12.82, -5.51, 3.59], ["Cu", 14.57, -3.62, 3.65], ["Cu", 12.83, -7.24, 5.39], ["Cu", 14.62, -5.52, 5.51], ["Cu", 3.58, -3.63, -3.69], ["Cu", 5.34, -1.8, -3.76], ["Cu", 10.89, -9.06, 5.36], ["Cu", 3.53, -5.5, -1.8], ["Cu", 11.1, 1.81, -1.86], ["Cu", 12.86, 3.65, -1.83], ["Cu", 5.47, -5.53, 0.05], ["Cu", 7.31, -3.73, 0.11], ["Cu", 11.06, 0.06, 0.03], ["Cu", 12.83, 1.83, 0.01], ["Cu", 5.46, -7.34, 1.83], ["Cu", 7.26, -5.5, 1.83], ["Cu", 9.11, -3.71, 1.85], ["Cu", 11.03, -1.8, 1.91], ["Cu", 12.76, -0.01, 1.86], ["Cu", 5.49, -9.14, 3.61], ["Cu", 7.24, -7.34, 3.59], ["Cu", 9.0, -5.47, 3.59], ["Cu", 10.91, -3.61, 3.59], ["Cu", 12.76, -1.79, 3.71], ["Cu", 14.59, -0.02, 3.64], ["Cu", 5.47, -10.98, 5.54], ["Cu", 7.18, -9.19, 5.48], ["Cu", 14.6, -1.73, 5.5], ["Cu", 10.84, -7.46, 7.35], ["Cu", 12.76, -5.69, 7.32], ["Cu", 14.65, -3.64, 7.3], ["Cu", 1.84, -3.67, -1.81], ["Cu", 3.58, -1.85, -1.8], ["Cu", 5.29, -0.04, -1.82], ["Cu", 3.58, -3.69, 0.06], ["Cu", 5.44, -1.81, 0.08], ["Cu", 7.21, 0.02, 0.09], ["Cu", 9.12, 1.72, 0.07], ["Cu", 3.63, -5.48, 1.84], ["Cu", 5.45, -3.69, 1.8], ["Cu", 7.24, -1.85, 1.88], ["Cu", 9.11, 0.04, 1.94], ["Cu", 10.95, 1.76, 1.86], ["Cu", 3.68, -7.28, 3.62], ["Cu", 5.5, -5.51, 3.63], ["Cu", 7.24, -3.65, 3.62], ["Cu", 9.08, -1.85, 3.6], ["Cu", 10.91, -0.07, 3.7], ["Cu", 5.57, -7.27, 5.48], ["Cu", 7.26, -5.41, 5.46], ["Cu", 9.04, -3.61, 5.44], ["Cu", 10.84, -1.86, 5.48], ["Cu", 5.5, -9.14, 7.39], ["Cu", 7.19, -7.32, 7.4], ["Cu", 8.98, -5.43, 7.33], ["Cu", 1.83, -1.87, 0.08], ["Cu", 3.6, -0.08, 0.03], ["Cu", 5.39, 1.75, -0.05], ["Cu", 1.8, -3.74, 1.86], ["Cu", 3.68, -1.86, 1.81], ["Cu", 5.48, -0.07, 1.88], ["Cu", 3.74, -3.73, 3.64], ["Cu", 3.74, -5.52, 5.46], ["Cu", 3.73, -7.22, 7.3], ["Cu", 0.08, -0.02, 0.01], ["Ta", 14.53, -12.86, -1.83], ["Ta", 18.3, -9.12, -1.85], ["Ta", 14.66, -10.86, -0.04], ["Ta", 7.29, -5.53, -9.12], ["Ta", 5.46, -9.17, -7.34], ["Ta", 10.95, -3.66, -7.33], ["Ta", 5.48, -10.94, -5.49], ["Ta", 14.45, -5.51, -1.79], ["Ta", 9.14, -12.73, -0.03], ["Ta", 5.46, -7.42, -5.45], ["Ta", 7.32, -9.12, -1.84], ["Ta", 12.8, -9.09, 3.63], ["Ta", 5.42, -5.51, -3.74], ["Ta", 9.15, -3.68, -1.85], ["Ta", 16.45, -3.61, 5.48], ["Ta", 18.15, -7.26, 3.63], ["Ta", 5.49, -3.66, -1.76], ["Ta", 7.26, -1.72, -1.93], ["Ta", 9.2, 0.05, -1.92], ["Ta", 3.57, -7.34, 0.01], ["Ta", 9.2, -1.79, 0.11], ["Ta", 9.01, -7.31, 5.5], ["Ta", 10.86, -5.49, 5.46], ["Ta", 12.72, -3.68, 5.56], ["Ta", 10.94, 3.64, -0.06]]}, "run_times": ["relaxations with the learned potential PET-MAD, and not DFT, 4 runs (208 atoms): 42 to 52 s each on 4 vCPUs (AMD EPYC).", "PBEsol relaxation, in VASP, 5 runs (208 atoms): 903 to 8,571 s each on 32 vCPUs (AMD EPYC, Intel Xeon).", "r²SCAN single point with optical matrix elements, in VASP, 6 runs (208 atoms): 2,275 to 6,092 s each on 32 vCPUs (AMD EPYC, Intel Xeon).", "PBEsol single point with optical matrix elements, in VASP, 6 runs (208 atoms): 2,152 to 4,000 s each on 32 vCPUs (AMD EPYC, Intel Xeon).", "LDA single point with optical matrix elements, in VASP, 6 runs (208 atoms): 2,284 to 4,333 s each on 32 vCPUs (AMD EPYC, Intel Xeon)."]}